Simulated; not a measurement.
{"formula": "SbB3O6", "space_group": "C2", "property": "relaxed structure and formation energy", "method": {"name": "r²SCAN", "program": "dft", "known_error": "On oxides and halides in our tests, it missed measured formation enthalpies by 0.07 eV per atom and volumes by 1% on average. Its competing phases and elements may have used any of our builds. Put on one zero, their energies agreed within 0.13 meV per atom in nine of ten, but about one magnetic run in fifty ended in another state."}, "notes": ["A learned potential took the relaxation's first steps, and DFT finished it. No distortion of lower symmetry was looked for, except any that an order of spins or orbitals brings, so the crystal may be unstable against one.", "The values with spin–orbit coupling rest on a further run, with no atom moved. All the others leave it out.", "The hull is built from a list of measured and predicted phases of these elements, in the same method. Most of those were relaxed by a learned potential and then loosely by DFT, which in a few left the potential's cell as it was.", "A label such as B1 counts that element's sites, in the structure's order.", "The formation energy is relative to rhombohedral Sb, α-rhombohedral B and O₂ molecules.", "Our list of phases has no other structure of this formula, so none was compared.", "The gap in r²SCAN is typically 20 to 30% too narrow, by our tests."], "values": {"formation_energy_eV_per_atom": -2.286, "energy_above_hull_meV_per_atom": 0, "cohesive_energy_eV_per_atom": 6.1, "band_gap_eV": 4.46, "gap_is_direct": false, "least_direct_gap_eV": 4.97, "density_g_per_cm3": 3.76, "volume_Å3_per_atom": 11.04, "magnetic_order": "none", "formation_energy_with_spin_orbit_eV_per_atom": -2.281, "band_gap_with_spin_orbit_eV": 4.43, "least_direct_gap_with_spin_orbit_eV": 4.91, "dimensions_of_bonding": 3, "is_polar": true, "nearest_neighbours_Å": {"B–O": 1.34, "Sb–O": 1.97}, "neighbours": {"Sb": "6 O (2 at 1.97, 2 at 2.32 and 2 at 2.71 Å, the nearest two 91° apart)", "B1": "4 O (2 at 1.44 and 2 at 1.51 Å)", "B2": "3 O (1 at 1.34, 1 at 1.37 and 1 at 1.40 Å)", "O1": "2 B at 1.40 and 1.51 Å (125° apart) and 1 Sb at 2.32 Å", "O2": "2 B at 1.34 and 1.44 Å (133° apart)", "O3": "1 B at 1.37 Å and 2 Sb at 1.97 and 2.71 Å"}, "shortest_distances_of_other_pairs_Å": {"Sb–B": 3.02}, "lowest_mixture_of_other_formulas": [{"formula": "B2O3", "space_group": "P3_121", "share_of_atoms": 0.75, "formation_energy_eV_per_atom": -2.544, "structure_is_from": "the Materials Project"}, {"formula": "Sb2O3", "space_group": "Fd-3m", "share_of_atoms": 0.25, "formation_energy_eV_per_atom": -1.406, "structure_is_from": "the Materials Project"}], "energy_above_that_mixture_meV_per_atom": -26}, "structure": {"cell": {"a": 7.122, "b": 5.016, "c": 6.421, "beta": 105.62}, "sites": [["Sb", "2a", 0, 0, 0], ["B", "2b", 0, 0.7339, 0.5], ["B", "4c", 0.2454, 0.5781, 0.302], ["O", "4c", 0.0932, 0.9133, 0.6876], ["O", "4c", 0.1481, 0.5671, 0.4536], ["O", "4c", 0.1984, 0.7259, 0.1166]], "relaxed_in": "r²SCAN", "before_relaxation": {"source": "a calculated one, made by putting other elements into a structure from the Materials Project or the Crystallography Open Database and relaxing it with the learned potential PET-OMat", "space_group": "C2", "cell": {"a": 7.147, "b": 5.119, "c": 6.543, "beta": 104.46}, "sites": [["Sb", "2a", 0, 0, 0], ["B", "2b", 0, 0.7518, 0.5], ["B", "4c", 0.2455, 0.5892, 0.3009], ["O", "4c", 0.0919, 0.9268, 0.6857], ["O", "4c", 0.1484, 0.5879, 0.4525], ["O", "4c", 0.1998, 0.7267, 0.1136]]}}, "notes_on_the_results": {"notes": ["Through its 6 O, Sb shares edges with 2 B, and corners with 4 Sb (Sb–O–Sb 137°) and 4 B. Through its 4 O, B1 shares corners with 2 Sb and 4 B (B–O–B 125 to 133°). Through its 3 O, B2 shares an edge with 1 Sb, and corners with 1 Sb and 2 B (B–O–B 125 to 133°).", "The relaxed crystal is itself among the listed phases, one built by analogy.", "No moments survive from a start with parallel spins.", "The band gap is indirect, from the zone-boundary point k = (1, 0, −0.5) to the zone-boundary point k = (0, 0, 0.5). The least direct gap lies at a point near k = (0.94, 0, −0.21). Here k is in the reciprocal axes of the conventional cell."]}, "run_times": {"relaxation_and_ground_state": ["r²SCAN single point, 2 runs (10 atoms): 4 s (48 k-points) and 12 s (96 k-points, spin-polarised) on 4 vCPUs (Intel Xeon).", "r²SCAN single point (10 atoms, 405 k-points): 6 s on 16 vCPUs (AMD EPYC).", "r²SCAN relaxation (10 atoms, 96 k-points, 8 steps): 8 s on 4 vCPUs (Intel Xeon 6975P-C).", "r²SCAN single point with band energies, 2 runs (10 atoms, 96 k-points): 5 s (bands at 162 k-points) and 5 s (bands at 53 k-points) on 16 vCPUs (AMD EPYC).", "r²SCAN single point with band energies (10 atoms, 96 k-points, bands at 22 k-points): 8 s on 4 vCPUs (Intel Xeon 6975P-C).", "r²SCAN+SOC single point with band energies (10 atoms, 48 k-points, bands at 13 k-points): 11 s on 4 vCPUs (AMD EPYC 9R14).", "Together these used 7.1 vCPU-minutes."]}}